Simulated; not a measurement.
{"series": "Core levels after adsorption of Hacac on the bare nonpolar faces of hexagonal semiconductors", "what_changes": "the compound", "about": "These values are gathered from the members' own records, and the series may have further members that aren't given here. A pair of members is compared in the methods that have both. The methods disagree on it if two put it in opposite orders, each by more than any stated margin, and it's otherwise too close to tell if one is within that margin. Signs are counted likewise. A percentage is null where the mean size is within the margin. Agreement between methods doesn't show that they're right.", "quantities": [{"quantity": "O 1s binding energy from the clean face's vacuum level, in eV", "methods_and_checks": ["Plane-wave PAW DFT in VASP 6.6.1, as the difference of total energies with and without a core hole, corrected on a surface for the hole's periodic images. Each functional takes the same structure, which r²SCAN+rVV10 in our DFT code relaxed, mostly from a learned potential's proposal. Each element's binding energies are tied to one measured line, so the functionals' agreement on their size shows little, and it's their changes between members that test them. The runs have a frozen core, and on our test molecules r²SCAN's 2p shifts of Al, Si, P and S were on average 6 to 7% larger than all-electron PySCF's, by up to 0.6 eV, and some metals' were off by as large a share or more. A small shift whose initial- and final-state parts nearly cancel can be off by a larger one. A member with unlike atoms of an element gives the sort that its note names. Unless the quantity names an element, that atom can be of another element from one member to the next, as the one that binds comes first. Outside metals each face has its own zero, its vacuum level, so a change of binding energy between faces includes that of their potentials, and spectra wouldn't show it as it stands. Members can differ in their site and coverage, and their own records have the known errors."], "members": [{"member": "bare 4H-SiC(11-20)", "note": "1s of O in Hacac, bonded to C, and to Si of the surface", "r²SCAN": 536.5, "HSE06": 536.43, "PBEsol": 536.64}, {"member": "bare AlN(10-10)", "note": "1s of O in Hacac, bonded to H and C, and to Al of the surface; its sort is unchecked against measurements", "r²SCAN": 538.89, "HSE06": 538.88, "PBEsol": 538.89}, {"member": "bare GaN(10-10)", "note": "1s of O in Hacac, bonded to C, and to Ga of the surface; its sort is unchecked against measurements", "r²SCAN": 536.75, "HSE06": 536.68, "PBEsol": 536.81}]}, {"quantity": "shift from free Hacac's O bonded to C, in eV", "methods_and_checks": ["Plane-wave PAW DFT in VASP 6.6.1, as the difference of total energies with and without a core hole, corrected on a surface for the hole's periodic images. Each functional takes the same structure, which r²SCAN+rVV10 in our DFT code relaxed, mostly from a learned potential's proposal. Each element's binding energies are tied to one measured line, so the functionals' agreement on their size shows little, and it's their changes between members that test them. The runs have a frozen core, and on our test molecules r²SCAN's 2p shifts of Al, Si, P and S were on average 6 to 7% larger than all-electron PySCF's, by up to 0.6 eV, and some metals' were off by as large a share or more. A small shift whose initial- and final-state parts nearly cancel can be off by a larger one. A member with unlike atoms of an element gives the sort that its note names. Unless the quantity names an element, that atom can be of another element from one member to the next, as the one that binds comes first. Outside metals each face has its own zero, its vacuum level, so a change of binding energy between faces includes that of their potentials, and spectra wouldn't show it as it stands. Members can differ in their site and coverage, and their own records have the known errors."], "members": [{"member": "bare 4H-SiC(11-20)", "note": "1s of O in Hacac, bonded to C, and to Si of the surface; counted from free Hacac's O bonded to C", "HSE06": -0.76, "PBEsol": -0.69}, {"member": "bare AlN(10-10)", "note": "1s of O in Hacac, bonded to C, and to Al of the surface; counted from free Hacac's O bonded to C; its sort is unchecked against measurements", "HSE06": -0.93, "PBEsol": -0.91}, {"member": "bare GaN(10-10)", "note": "1s of O in Hacac, bonded to C, and to Ga of the surface; counted from free Hacac's O bonded to C; its sort is unchecked against measurements", "r²SCAN": -0.46, "HSE06": -0.5, "PBEsol": -0.52}]}, {"quantity": "C 1s binding energy from the clean face's vacuum level, in eV", "methods_and_checks": ["Plane-wave PAW DFT in VASP 6.6.1, as the difference of total energies with and without a core hole, corrected on a surface for the hole's periodic images. Each functional takes the same structure, which r²SCAN+rVV10 in our DFT code relaxed, mostly from a learned potential's proposal. Each element's binding energies are tied to one measured line, so the functionals' agreement on their size shows little, and it's their changes between members that test them. The runs have a frozen core, and on our test molecules r²SCAN's 2p shifts of Al, Si, P and S were on average 6 to 7% larger than all-electron PySCF's, by up to 0.6 eV, and some metals' were off by as large a share or more. A small shift whose initial- and final-state parts nearly cancel can be off by a larger one. A member with unlike atoms of an element gives the sort that its note names. Unless the quantity names an element, that atom can be of another element from one member to the next, as the one that binds comes first. Outside metals each face has its own zero, its vacuum level, so a change of binding energy between faces includes that of their potentials, and spectra wouldn't show it as it stands. Members can differ in their site and coverage, and their own records have the known errors."], "members": [{"member": "bare 4H-SiC(11-20)", "note": "1s of C in Hacac, bonded to O and 2 C, and to C of the surface", "r²SCAN": 291.83, "HSE06": 291.92, "PBEsol": 291.93}, {"member": "bare AlN(10-10)", "note": "1s of C in Hacac, bonded to 2 C and O, and to N of the surface; its sort is unchecked against measurements", "r²SCAN": 292.86, "HSE06": 293.05, "PBEsol": 292.83}, {"member": "bare GaN(10-10)", "note": "1s of C in Hacac, bonded to O and 2 C, and to N of the surface; its sort is unchecked against measurements", "r²SCAN": 292.23, "HSE06": 292.31, "PBEsol": 292.28}], "agreement": {"margin": 0.1, "all methods": {"on_each_member's_sign": {"agree": 3, "disagree": 0}, "on_each_pair's_order": {"agree": 3, "disagree": 0}}, "HSE06 against r²SCAN": {"on_each_member's_sign": {"agree": 3, "disagree": 0}, "on_each_pair's_order": {"agree": 3, "disagree": 0}, "mean_difference": 0.12, "mean_absolute_difference_as_percent_of_the_mean_size": 0.0, "mean_absolute_difference_in_changes_between_members_as_percent_of_their_mean_size": 10.7}, "PBEsol against r²SCAN": {"on_each_member's_sign": {"agree": 3, "disagree": 0}, "on_each_pair's_order": {"agree": 3, "disagree": 0}, "mean_difference": 0.04, "mean_absolute_difference_as_percent_of_the_mean_size": 0.0, "mean_absolute_difference_in_changes_between_members_as_percent_of_their_mean_size": 12.6}}}, {"quantity": "shift from free Hacac's C bonded to O and 2 C, in eV", "methods_and_checks": ["Plane-wave PAW DFT in VASP 6.6.1, as the difference of total energies with and without a core hole, corrected on a surface for the hole's periodic images. Each functional takes the same structure, which r²SCAN+rVV10 in our DFT code relaxed, mostly from a learned potential's proposal. Each element's binding energies are tied to one measured line, so the functionals' agreement on their size shows little, and it's their changes between members that test them. The runs have a frozen core, and on our test molecules r²SCAN's 2p shifts of Al, Si, P and S were on average 6 to 7% larger than all-electron PySCF's, by up to 0.6 eV, and some metals' were off by as large a share or more. A small shift whose initial- and final-state parts nearly cancel can be off by a larger one. A member with unlike atoms of an element gives the sort that its note names. Unless the quantity names an element, that atom can be of another element from one member to the next, as the one that binds comes first. Outside metals each face has its own zero, its vacuum level, so a change of binding energy between faces includes that of their potentials, and spectra wouldn't show it as it stands. Members can differ in their site and coverage, and their own records have the known errors."], "members": [{"member": "bare 4H-SiC(11-20)", "note": "1s of C in Hacac, bonded to O and 2 C, and to C of the surface; counted from free Hacac's C bonded to O and 2 C (the mean of 2 such atoms, at 292.87 eV in r²SCAN)", "r²SCAN": -1.03, "HSE06": -1.12, "PBEsol": -0.92}, {"member": "bare AlN(10-10)", "note": "1s of C in Hacac, bonded to 2 C and O, and to N of the surface; counted from free Hacac's C bonded to O and 2 C (the one at 292.87 eV in r²SCAN, 1.31, 1.38 and 1.49 Å from its heavy neighbours); its sort is unchecked against measurements", "r²SCAN": -0.01, "HSE06": 0.04, "PBEsol": -0.03}, {"member": "bare GaN(10-10)", "note": "1s of C in Hacac, bonded to O and 2 C, and to N of the surface; counted from free Hacac's C bonded to O and 2 C (the one at 292.87 eV in r²SCAN, 1.31, 1.38 and 1.49 Å from its heavy neighbours); its sort is unchecked against measurements", "r²SCAN": -0.64, "HSE06": -0.7, "PBEsol": -0.59}], "agreement": {"margin": 0.1, "all methods": {"on_each_member's_sign": {"agree": 2, "disagree": 0, "too_close_to_tell": 1}, "on_each_pair's_order": {"agree": 3, "disagree": 0}}, "HSE06 against r²SCAN": {"on_each_member's_sign": {"agree": 2, "disagree": 0, "too_close_to_tell": 1}, "on_each_pair's_order": {"agree": 3, "disagree": 0}, "mean_difference": -0.0333, "mean_absolute_difference_as_percent_of_the_mean_size": 11.9, "mean_absolute_difference_in_changes_between_members_as_percent_of_their_mean_size": 13.7}, "PBEsol against r²SCAN": {"on_each_member's_sign": {"agree": 2, "disagree": 0, "too_close_to_tell": 1}, "on_each_pair's_order": {"agree": 3, "disagree": 0}, "mean_difference": 0.0467, "mean_absolute_difference_as_percent_of_the_mean_size": 10.7, "mean_absolute_difference_in_changes_between_members_as_percent_of_their_mean_size": 12.7}}}, {"quantity": "shift from free Hacac's C bonded to H and 2 C, in eV", "methods_and_checks": ["Plane-wave PAW DFT in VASP 6.6.1, as the difference of total energies with and without a core hole, corrected on a surface for the hole's periodic images. Each functional takes the same structure, which r²SCAN+rVV10 in our DFT code relaxed, mostly from a learned potential's proposal. Each element's binding energies are tied to one measured line, so the functionals' agreement on their size shows little, and it's their changes between members that test them. The runs have a frozen core, and on our test molecules r²SCAN's 2p shifts of Al, Si, P and S were on average 6 to 7% larger than all-electron PySCF's, by up to 0.6 eV, and some metals' were off by as large a share or more. A small shift whose initial- and final-state parts nearly cancel can be off by a larger one. A member with unlike atoms of an element gives the sort that its note names. Unless the quantity names an element, that atom can be of another element from one member to the next, as the one that binds comes first. Outside metals each face has its own zero, its vacuum level, so a change of binding energy between faces includes that of their potentials, and spectra wouldn't show it as it stands. Members can differ in their site and coverage, and their own records have the known errors."], "members": [{"member": "bare 4H-SiC(11-20)", "note": "1s of C in Hacac, bonded to H and 2 C, and to Si of the surface; counted from free Hacac's C bonded to H and 2 C", "r²SCAN": -1.11, "HSE06": -1.07, "PBEsol": -1.03}, {"member": "bare AlN(10-10)", "note": "1s of C in Hacac, bonded to H and 2 C; counted from free Hacac's C bonded to H and 2 C; its sort is unchecked against measurements", "r²SCAN": -1.26, "HSE06": -1.24, "PBEsol": -1.25}, {"member": "bare GaN(10-10)", "note": "1s of C in Hacac, bonded to H and 2 C, and to Ga of the surface; counted from free Hacac's C bonded to H and 2 C; its sort is unchecked against measurements", "r²SCAN": -0.91, "HSE06": -0.91, "PBEsol": -0.87}], "agreement": {"margin": 0.1, "all methods": {"on_each_member's_sign": {"agree": 3, "disagree": 0}, "on_each_pair's_order": {"agree": 3, "disagree": 0}}, "HSE06 against r²SCAN": {"on_each_member's_sign": {"agree": 3, "disagree": 0}, "on_each_pair's_order": {"agree": 3, "disagree": 0}, "mean_difference": 0.02, "mean_absolute_difference_as_percent_of_the_mean_size": 1.8, "mean_absolute_difference_in_changes_between_members_as_percent_of_their_mean_size": 11.4}, "PBEsol against r²SCAN": {"on_each_member's_sign": {"agree": 3, "disagree": 0}, "on_each_pair's_order": {"agree": 3, "disagree": 0}, "mean_difference": 0.0433, "mean_absolute_difference_as_percent_of_the_mean_size": 4.0, "mean_absolute_difference_in_changes_between_members_as_percent_of_their_mean_size": 20.0}}}, {"quantity": "shift from free Hacac's O bonded to H and C, in eV", "methods_and_checks": ["Plane-wave PAW DFT in VASP 6.6.1, as the difference of total energies with and without a core hole, corrected on a surface for the hole's periodic images. Each functional takes the same structure, which r²SCAN+rVV10 in our DFT code relaxed, mostly from a learned potential's proposal. Each element's binding energies are tied to one measured line, so the functionals' agreement on their size shows little, and it's their changes between members that test them. The runs have a frozen core, and on our test molecules r²SCAN's 2p shifts of Al, Si, P and S were on average 6 to 7% larger than all-electron PySCF's, by up to 0.6 eV, and some metals' were off by as large a share or more. A small shift whose initial- and final-state parts nearly cancel can be off by a larger one. A member with unlike atoms of an element gives the sort that its note names. Unless the quantity names an element, that atom can be of another element from one member to the next, as the one that binds comes first. Outside metals each face has its own zero, its vacuum level, so a change of binding energy between faces includes that of their potentials, and spectra wouldn't show it as it stands. Members can differ in their site and coverage, and their own records have the known errors."], "members": [{"member": "bare 4H-SiC(11-20)", "note": "1s of O in Hacac, bonded to H and C; counted from free Hacac's O bonded to H and C", "r²SCAN": -1.76, "HSE06": -1.75, "PBEsol": -1.69}, {"member": "bare AlN(10-10)", "note": "1s of O in Hacac, bonded to H and C, and to Al of the surface; counted from free Hacac's O bonded to H and C; its sort is unchecked against measurements", "r²SCAN": 0.2, "HSE06": 0.21, "PBEsol": 0.17}, {"member": "bare GaN(10-10)", "note": "1s of O in Hacac, bonded to H and C; counted from free Hacac's O bonded to H and C; its sort is unchecked against measurements", "r²SCAN": -2.14, "HSE06": -2.18, "PBEsol": -2.11}], "agreement": {"margin": 0.1, "all methods": {"on_each_member's_sign": {"agree": 3, "disagree": 0}, "on_each_pair's_order": {"agree": 3, "disagree": 0}}, "HSE06 against r²SCAN": {"on_each_member's_sign": {"agree": 3, "disagree": 0}, "on_each_pair's_order": {"agree": 3, "disagree": 0}, "mean_difference": -0.00667, "mean_absolute_difference_as_percent_of_the_mean_size": 1.5, "mean_absolute_difference_in_changes_between_members_as_percent_of_their_mean_size": 2.1}, "PBEsol against r²SCAN": {"on_each_member's_sign": {"agree": 3, "disagree": 0}, "on_each_pair's_order": {"agree": 3, "disagree": 0}, "mean_difference": 0.0233, "mean_absolute_difference_as_percent_of_the_mean_size": 3.2, "mean_absolute_difference_in_changes_between_members_as_percent_of_their_mean_size": 4.3}}}, {"quantity": "shift from free Hacac's C bonded to 3 H and C, in eV", "methods_and_checks": ["Plane-wave PAW DFT in VASP 6.6.1, as the difference of total energies with and without a core hole, corrected on a surface for the hole's periodic images. Each functional takes the same structure, which r²SCAN+rVV10 in our DFT code relaxed, mostly from a learned potential's proposal. Each element's binding energies are tied to one measured line, so the functionals' agreement on their size shows little, and it's their changes between members that test them. The runs have a frozen core, and on our test molecules r²SCAN's 2p shifts of Al, Si, P and S were on average 6 to 7% larger than all-electron PySCF's, by up to 0.6 eV, and some metals' were off by as large a share or more. A small shift whose initial- and final-state parts nearly cancel can be off by a larger one. A member with unlike atoms of an element gives the sort that its note names. Unless the quantity names an element, that atom can be of another element from one member to the next, as the one that binds comes first. Outside metals each face has its own zero, its vacuum level, so a change of binding energy between faces includes that of their potentials, and spectra wouldn't show it as it stands. Members can differ in their site and coverage, and their own records have the known errors."], "members": [{"member": "bare 4H-SiC(11-20)", "note": "1s of C in Hacac, bonded to 3 H and C; counted from free Hacac's C bonded to 3 H and C (the one at 291.21 eV in r²SCAN, 1.49 Å from its heavy neighbour). Of its like atoms that share a line, only the one with the hole gives the shift. They differ in the gas, so a step to another member can include a change of atom.", "r²SCAN": -1.71, "HSE06": -1.75, "PBEsol": -1.66}, {"member": "bare AlN(10-10)", "note": "1s of C in Hacac, bonded to 3 H and C; counted from free Hacac's C bonded to 3 H and C (the one at 290.88 eV in r²SCAN, 1.50 Å from its heavy neighbour); its sort is unchecked against measurements. Of its like atoms that share a line, only the one with the hole gives the shift. They differ in the gas, so a step to another member can include a change of atom.", "r²SCAN": -0.8, "HSE06": -0.85, "PBEsol": -0.84}, {"member": "bare GaN(10-10)", "note": "1s of C in Hacac, bonded to 3 H and C; counted from free Hacac's C bonded to 3 H and C (the one at 291.21 eV in r²SCAN, 1.49 Å from its heavy neighbour); its sort is unchecked against measurements. Of its like atoms that share a line, only the one with the hole gives the shift. They differ in the gas, so a step to another member can include a change of atom.", "r²SCAN": -1.66, "HSE06": -1.69, "PBEsol": -1.65}], "agreement": {"margin": 0.1, "all methods": {"on_each_member's_sign": {"agree": 3, "disagree": 0}, "on_each_pair's_order": {"agree": 2, "disagree": 0, "too_close_to_tell": 1}}, "HSE06 against r²SCAN": {"on_each_member's_sign": {"agree": 3, "disagree": 0}, "on_each_pair's_order": {"agree": 2, "disagree": 0, "too_close_to_tell": 1}, "mean_difference": -0.04, "mean_absolute_difference_as_percent_of_the_mean_size": 2.9, "mean_absolute_difference_in_changes_between_members_as_percent_of_their_mean_size": 2.2}, "PBEsol against r²SCAN": {"on_each_member's_sign": {"agree": 3, "disagree": 0}, "on_each_pair's_order": {"agree": 2, "disagree": 0, "too_close_to_tell": 1}, "mean_difference": 0.00667, "mean_absolute_difference_as_percent_of_the_mean_size": 2.4, "mean_absolute_difference_in_changes_between_members_as_percent_of_their_mean_size": 9.9}}}, {"quantity": "shift from the substrate's own line, of a surface atom that the species has changed, in eV", "methods_and_checks": ["Plane-wave PAW DFT in VASP 6.6.1, as the difference of total energies with and without a core hole, corrected on a surface for the hole's periodic images. Each functional takes the same structure, which r²SCAN+rVV10 in our DFT code relaxed, mostly from a learned potential's proposal. Each element's binding energies are tied to one measured line, so the functionals' agreement on their size shows little, and it's their changes between members that test them. The runs have a frozen core, and on our test molecules r²SCAN's 2p shifts of Al, Si, P and S were on average 6 to 7% larger than all-electron PySCF's, by up to 0.6 eV, and some metals' were off by as large a share or more. A small shift whose initial- and final-state parts nearly cancel can be off by a larger one. A member with unlike atoms of an element gives the sort that its note names. Unless the quantity names an element, that atom can be of another element from one member to the next, as the one that binds comes first. Outside metals each face has its own zero, its vacuum level, so a change of binding energy between faces includes that of their potentials, and spectra wouldn't show it as it stands. Members can differ in their site and coverage, and their own records have the known errors."], "members": [{"member": "bare 4H-SiC(11-20)", "note": "2p3/2 of surface Si bonded to 3 C, and to O of the species", "r²SCAN": -0.03, "HSE06": -0.04, "PBEsol": -0.05}, {"member": "bare AlN(10-10)", "note": "2p3/2 of surface Al bonded to 3 N, and to O of the species; the mean of 1 at 0.54 and 1 at 0.91 in r²SCAN; its sort is unchecked against measurements", "r²SCAN": 0.73, "HSE06": 0.76, "PBEsol": 0.68}, {"member": "bare GaN(10-10)", "note": "2p3/2 of surface Ga bonded to 3 N, and to O of the species; its sort is unchecked against measurements", "r²SCAN": 0.29, "HSE06": 0.32, "PBEsol": 0.27}], "agreement": {"margin": 0.1, "all methods": {"on_each_member's_sign": {"agree": 2, "disagree": 0, "too_close_to_tell": 1}, "on_each_pair's_order": {"agree": 3, "disagree": 0}}, "HSE06 against r²SCAN": {"on_each_member's_sign": {"agree": 2, "disagree": 0, "too_close_to_tell": 1}, "on_each_pair's_order": {"agree": 3, "disagree": 0}, "mean_difference": 0.0167, "mean_absolute_difference_as_percent_of_the_mean_size": 6.7, "mean_absolute_difference_in_changes_between_members_as_percent_of_their_mean_size": 5.3}, "PBEsol against r²SCAN": {"on_each_member's_sign": {"agree": 2, "disagree": 0, "too_close_to_tell": 1}, "on_each_pair's_order": {"agree": 3, "disagree": 0}, "mean_difference": -0.03, "mean_absolute_difference_as_percent_of_the_mean_size": 8.6, "mean_absolute_difference_in_changes_between_members_as_percent_of_their_mean_size": 3.9}}}]}